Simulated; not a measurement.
{"formula": "Ba2SrCaTe4", "space_group": "P2/m", "property": "spin–orbit splittings at the band edges", "method": {"name": "r²SCAN with spin–orbit coupling", "program": "dft", "known_error": "In our tests on 11 semiconductors with no atom heavier than tellurium, r²SCAN's split-off energies were typically 5% under the measured ones (in Carrier and Wei, arXiv:cond-mat/0403409), while its gaps are usually too narrow, and its spin splittings have had only one test against measurement (Sakano et al., arXiv:1205.3005)."}, "notes": ["The bands, and so the gap, were made self-consistent with spin–orbit coupling, with no atom moved.", "The crystal has an inversion, which with time reversal keeps every level twofold, so no band's spins are split.", "Coordinates of k are in the reciprocal axes of the conventional cell.", "The remaining notes are on the crystal's structure and ground state.", "The gap in r²SCAN+rVV10 is typically 20 to 30% too narrow, by our tests.", "With spin–orbit coupling a gap in r²SCAN+rVV10 is usually too narrow, so it needn't be nearer the real one than the gap without."], "values": {"r²SCAN_gap_without_the_coupling_eV": 1.89, "r²SCAN_gap_with_the_coupling_eV": 1.64, "valence_top_at": "Γ", "conduction_bottom_at": "zone-boundary point k = (0.5, 0.5, −0.5)", "valence_spin_splitting_meV": 0, "valence_spin_splitting_coefficient_α_eV_Å": 0, "conduction_spin_splitting_meV": 0, "conduction_spin_splitting_coefficient_α_eV_Å": 0}, "structure": {"cell": {"a": 8.278, "b": 4.78, "c": 8.295, "beta": 109.43}, "sites": [["Ba", "1a", 0, 0, 0], ["Ba", "1e", 0.5, 0.5, 0], ["Sr", "1f", 0, 0.5, 0.5], ["Ca", "1g", 0.5, 0, 0.5], ["Te", "2m", 0.2498, 0, 0.7326], ["Te", "2n", 0.2625, 0.5, 0.2711]], "relaxed_in": "r²SCAN+rVV10", "starting_structure": "a calculated one from the Alexandria database"}, "ground_state": {"method": "r²SCAN+rVV10", "program": "dft", "energy_above_hull_meV_per_atom": 21, "magnetic_order": "none"}, "notes_on_the_results": {"notes": ["Without the coupling, the valence edge at Γ has three levels within 45 meV. With it, the second pair of levels there lies 33 meV lower than the first, and the third 673 meV lower. The closest fit to one threefold level has a split-off energy of 655 meV. That doesn't count as a value, since without the coupling another level lies 599 meV lower, and the coupling here may be strong enough to mingle the two.", "Without the coupling, the conduction edge isn't a threefold level that lies clear of the other bands, so it gets no split-off energy."]}, "run_times": {"this_property": ["r²SCAN single point, 2 runs (8 atoms): 7 s (32 k-points) and 13 s (120 k-points) on 4 vCPUs (AMD EPYC).", "r²SCAN single point with band energies (8 atoms, 32 k-points, bands at 88 k-points): 12 s on 16 vCPUs (AMD EPYC).", "r²SCAN single point with band energies (8 atoms, 32 k-points, bands at 20 k-points): 9 s on 4 vCPUs (AMD EPYC).", "r²SCAN+SOC single point with band energies (8 atoms, 32 k-points, with a search for the band edges over many further k-points): 22 s on 16 vCPUs (AMD EPYC).", "Together these used 11 vCPU-minutes."]}}